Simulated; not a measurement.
{"formula": "LaFeAl11", "space_group": "C2/m", "property": "magnetic ground state among collinear orders", "method": {"name": "r²SCAN", "program": "dft", "known_error": "On metals of V to Ni other than oxides and halides in our tests, it told rightly whether a magnet has a net moment or is an antiferromagnet in 82 of 96, made strong magnets' net moments 14% too large on average, and gave moments to 13 of 22 that have no magnetic order. Its competing phases and elements may have used one too. Put on one zero, their energies agreed within 0.13 meV per atom in nine of ten, but about one magnetic run in fifty ended in another state."}, "notes": ["The moments are spins alone, and a site's is that within a sphere whose radius is about 0.4 of its atom's shortest bond.", "r²SCAN puts the magnetic metals Cr, Fe and Co too low in energy beside many of their compounds, so one that has been made can seem unstable, most of all where that element is among its competing phases.", "Plain r²SCAN's moments in the antiferromagnetic metals that we tested were about right where the measured ones are large, but 1 to 2 μB too high where those are about 2 μB or less. Plain r²SCAN also gives moments, small or large, to many metals that have no magnetic order."], "caution": "Some of these results are doubtful; see the notes after them.", "structure": {"cell": {"a": 5.175, "b": 12.661, "c": 7.156, "beta": 110.07}, "sites": [["La", "2a", 0, 0, 0], ["Fe", "2d", 0, 0.5, 0.5], ["Al", "2c", 0, 0, 0.5], ["Al", "4e", 0.25, 0.25, 0], ["Al", "8j", 0.1089, 0.3905, 0.2345], ["Al", "8j", 0.1909, 0.1737, 0.3615]], "relaxed_in": "r²SCAN", "starting_structure": "a calculated one from the Alexandria database"}, "values": {"magnetic_order": "antiferromagnetic", "kind_of_order_is_decided_in_this_method": true, "net_moment_μB_per_formula_unit": 0.0, "site_moments_μB": {"Fe": [1.89, -1.89]}, "list_of_orders": [{"order": "the ground state's order (spins opposed in none of the Fe–Fe pairs at 5.17 Å, all at 6.84 Å and all at 7.12 Å)", "energy_meV_per_magnetic_atom": -54}, {"order": "spins opposed in all of the Fe–Fe pairs at 5.17 Å, half at 6.84 Å and none at 7.12 Å", "energy_meV_per_magnetic_atom": -25}, {"order": "spins opposed in all of the Fe–Fe pairs at 5.17 Å, half at 6.84 Å and all at 7.12 Å", "energy_meV_per_magnetic_atom": -23}, {"order": "spins opposed in none of the Fe–Fe pairs at 5.17 Å, all at 6.84 Å and none at 7.12 Å", "energy_meV_per_magnetic_atom": -2.6}, {"order": "parallel spins", "energy_meV_per_magnetic_atom": 0}]}, "ground_state": {"method": "r²SCAN", "program": "dft", "energy_above_hull_meV_per_atom": 31}, "notes_on_the_results": {"notes": ["By their coarse meshes of k-points, the list's energies can be several meV off.", "Spins are parallel out to 5.18 Å, and opposed in all of the Fe–Fe pairs at 6.84 Å and in all at 7.16 Å.", "This is the lowest state found from 11 collinear starts. The list's distances and energies, per Fe, are from rougher runs with fewer k-points, on the structure relaxed from parallel spins. With the two compared states relaxed and with the full k-points, this state lies 56 meV per Fe below parallel spins. The list leaves out further states, from −2.1 up."]}}